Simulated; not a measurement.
{"formula": "LiTl2AgSe4", "space_group": "I-4", "property": "Bader charges", "method": {"name": "r²SCAN+rVV10, with Bader's analysis of the density", "program": "our DFT code", "known_error": "In our tests on over 100 crystals, our DFT code's and VASP's mean charges of an element differed by 0.01 e in the median, and by about 0.3 e at most, in perchlorates, where our DFT code's match a calculation with all the electrons."}, "notes": ["A Bader charge is not an oxidation state: in a salt it's usually smaller, and in an alloy it also counts how the atoms share the space.", "Our own script averages the atoms' charges, and gives any maximum of the density on a bond between two like atoms of a non-metal or metalloid to those atoms.", "The values leave out spin–orbit coupling.", "The remaining notes are on the crystal's structure and ground state.", "r²SCAN+rVV10 puts Cu's and Ag's filled d levels too high, so such a compound's gap is typically 0.6 to 1.1 eV too narrow, and can close."], "values": {"mean_charges_e": {"Li": 0.88, "Tl": 0.76, "Ag": 0.32, "Se": -0.68}, "mean_basin_volumes_Å3": {"Li": 3.8, "Tl": 26.5, "Ag": 24.0, "Se": 35.3}}, "structure": {"cell": {"a": 6.063, "c": 12.073}, "sites": [["Li", "2a", 0, 0, 0], ["Tl", "2b", 0, 0, 0.5], ["Tl", "2c", 0, 0.5, 0.25], ["Ag", "2d", 0, 0.5, 0.75], ["Se", "8g", 0.2364, 0.2431, 0.8782]], "relaxed_in": "r²SCAN+rVV10", "starting_structure": "a calculated one, made by putting other elements into a structure from the Materials Project or the Crystallography Open Database and relaxing it with the learned potential PET-OMat"}, "ground_state": {"method": "r²SCAN+rVV10", "program": "our DFT code", "energy_above_hull_meV_per_atom": 18, "magnetic_order": "none"}, "run_times": {"this_property": ["Our DFT code, r²SCAN+rVV10 single point with Bader charges (8 atoms, 200 k-points): 44 s on 4 vCPUs (Intel Xeon)."]}}